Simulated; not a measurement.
{"formula": "Ag2CuAsSe4", "space_group": "I-4", "property": "surface energy and work function", "of": {"face": "(1 1 0)", "terminations": ["Se, with AgAs at 0.14 Å beneath it as cut", "Se, with AgCu at 0.16 Å beneath it as cut"]}, "method": {"name": "r²SCAN+rVV10 on a slab", "program": "dft", "known_error": "In our r²SCAN tests, work functions were 0.2 eV too low on average and up to 0.7 (37 faces of 16 crystals), and five elements' mean surface energies within 21% of measurement; compounds' are untested."}, "notes": ["The surface stress is rough: in our test on one face of a metal, it went from 0.8 to 1.9 N/m with the mesh and the thickness.", "The cut breaks 4.4 Ag–Se (2.61 to 2.66 Å), 2.2 As–Se (2.39 Å) and 2.2 Cu–Se (2.37 Å) bonds per nm², for the two new faces together.", "The slab's two sides differ, so its energy and stress are their means, and any pair of numbers is in the order of the terminations.", "The slab is bare and stoichiometric. A learned potential (PET-OMat) chose its cut and starting positions, from which r²SCAN+rVV10 relaxed it, with its middle held. A reconstruction may have been missed, and no other thickness was tried.", "The remaining notes are on the crystal's structure and ground state.", "r²SCAN+rVV10 puts Cu's and Ag's filled d levels too high, so such a compound's gap is typically 0.6 to 1.1 eV too narrow, and can close."], "structure": {"cell": {"a": 5.946, "c": 10.825}, "sites": [["Ag", "2a", 0, 0, 0], ["Ag", "2c", 0, 0.5, 0.25], ["Cu", "2b", 0, 0, 0.5], ["As", "2d", 0, 0.5, 0.75], ["Se", "8g", 0.214, 0.2524, 0.622]], "relaxed_in": "r²SCAN+rVV10", "starting_structure": "a calculated one from the Alexandria database", "slab": {"atoms": 24, "thickness_A": 12.6, "surface_cell": {"a": 6.85, "b": 6.85, "gamma": 104.3}}}, "values": {"mean_surface_energy_J_per_m2": 0.46, "work_function_eV": [5.7, 5.73], "mean_tensile_surface_stress_averaged_over_directions_N_per_m": 0.7, "outer_atoms_move_out_from_slab_middle_A": [{"Se": 0.13}, {"Se": 0.33}]}, "ground_state": {"method": "r²SCAN+rVV10", "program": "dft", "energy_above_hull_meV_per_atom": 35, "magnetic_order": "none"}, "notes_on_the_results": {"notes": ["Another cut of this face gives 0.5 J/m², as the mean of its two sides."]}, "run_times": {"this_property": ["The learned potential PET-OMat, first guess at the structure, which DFT may not use (8 atoms): 9 s on 4 vCPUs (AMD EPYC).", "The learned potential PET-OMat, screening and relaxations of candidate slabs, 3 runs (at most 112 atoms): from 88 s (1 face) to 5.2 min (14 faces) on 16 vCPUs, summing to 8.3 min.", "r²SCAN+rVV10 relaxation in a fixed cell, 6 runs (cell with vacuum): from 1.7 min (24 atoms, 36 k-points, 9 steps) to 6.5 min (48 atoms, 18 k-points, 15 steps) on 16 vCPUs, summing to 20 min.", "r²SCAN+rVV10 single point, 12 runs: from 22 s (8 atoms, 1,024 k-points) to 3.3 min (24 atoms, 80 k-points, cell with vacuum) on 16 vCPUs, summing to 18 min.", "r²SCAN+rVV10 single point with band energies, 2 runs (48 atoms, cell with vacuum): 2.7 min (50 k-points, bands at 22 k-points) and 3.0 min (32 k-points, bands at 17 k-points) on 16 vCPUs (AMD EPYC).", "Together these used 14 vCPU-hours.", "These runs were for 6 cuts of its faces together."]}}